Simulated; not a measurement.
{"formula": "LaPtIn", "space_group": "P-62m", "property": "electron–phonon coupling and superconductivity", "method": {"name": "Harmonic phonons and their coupling to the electrons by linear response in r²SCAN, without spin–orbit coupling, and then the isotropic Eliashberg equations, with an assumed μ* of 0.13, the conventional value (arXiv:cond-mat/9604124), which we take at the phonons' root mean square energy", "program": "dft", "known_error": "In our tests on 39 superconductors it gave 0.3 to 5.5 times the measured transition temperature, and typically 1.3 times, on 20 its λ was typically 1.5 times the value inferred from experiment, and a few metals that hardly superconduct, or don't, got transitions of up to 12 K."}, "notes": ["The mesh of phonons stands for a supercell 12 Å wide. The electrons' smearing of 0.4 eV, with which the phonons were calculated, can hide a weak charge-density wave. For the sums over the Fermi surface, the phonons and their coupling were interpolated onto a much denser mesh.", "Spin–orbit coupling is left out, which may matter with Pt.", "Our own script gets the gap at 0 K, which is Δ and not 2Δ, from the isotropic transition by Mitrović's fit, the coherence length from that gap, and the penetration depth from λ and the plasma energy, as means over directions for a crystal without defects."], "caution": "Some of these results are doubtful; see the notes after them.", "values": {"electron_phonon_coupling_lambda": 0.59, "lambda_by_the_element_that_moves": {"La": 0.2, "Pt": 0.22, "In": 0.17}, "three_lowest_branches_share_of_lambda_percent": 18, "most_strongly_coupled_share_of_the_zone_that_gives_half_of_lambda_percent": 46, "superconducting_temperature_K": 1.5, "superconducting_temperature_at_other_mu_star_K": {"0.10": 2.3, "0.16": 0.94}, "superconducting_temperature_anisotropic_K": 1.6, "superconducting_temperature_by_mcmillans_formula_K": 1.7, "superconducting_temperature_by_allen_and_dynes_formula_K": 1.7, "superconducting_gap_meV": 0.23, "gap_spread_percent": 21, "london_penetration_depth_nm": 77, "coherence_length_nm": 200, "sommerfeld_coefficient_with_phonon_enhancement_mJ_per_K2_per_mol_of_formula_units": 8.9, "states_of_both_spins_at_fermi_level_per_eV_per_atom": 0.79, "plasma_energy_eV": 3.2, "root_mean_square_fermi_speed_1e6_m_per_s": 0.35, "coupling_weighted_logarithmic_mean_phonon_energy_meV": 9.8, "coupling_weighted_root_mean_square_phonon_energy_meV": 11, "lambda_times_mean_square_phonon_energy_meV2": 75, "phonon_energy_below_which_half_of_lambda_lies_meV": 9.9, "highest_phonon_energy_meV": 20}, "measured": ["The measured Sommerfeld coefficient is 7.34 mJ/K² per mole of formula units, at a low temperature, from the heat capacity, on a polycrystal (Su et al., arXiv:2107.09895, 2021).", "A measured coefficient includes the enhancement of the electrons' mass by phonons and by spin fluctuations.", "Measured: Sommerfeld coefficient 2.45 mJ/(K² mol of atoms) (at a low temperature, from the heat capacity, on a polycrystal)."], "structure": {"cell": {"a": 7.774, "c": 4.129}, "sites": [["La", "3f", 0.4135, 0, 0], ["Pt", "1a", 0, 0, 0], ["Pt", "2d", "1/3", "2/3", 0.5], ["In", "3g", 0.7535, 0, 0.5]], "relaxed_in": "r²SCAN", "starting_structure": "a calculated one from the Materials Project"}, "ground_state": {"method": "r²SCAN", "program": "dft", "energy_above_hull_meV_per_atom": 0, "magnetic_order": "none"}, "notes_on_the_results": {"notes": ["The anisotropic transition temperature is from equations that let the gap vary over the Fermi surface, and follow the density of states away from the Fermi level. At a quarter of that temperature, the middle 90% of the states at the Fermi level have gaps of 0.22 to 0.28 meV, a spread of 21% of their mean.", "With an eighth of the points on the mesh for the Fermi surface, λ comes out within 1%, and the transition within 0.1 K. The full mesh's density of states is within 3% of the converged one. The phonons' own mesh wasn't refined. At q = (0, 0, 0.5) and q = (0.5, 0, 0.5) in the reciprocal axes of the cell that is given, where a distortion would double the primitive cell, the phonons are merely interpolated, so an instability there could be missed.", "The remaining notes are on the crystal's structure and ground state.", "Learned potentials relaxed some other structures of this formula and put them higher, and DFT didn't calculate them, so one may still be lower."]}, "run_times": {"this_property": ["r²SCAN single point, 2 runs (9 atoms): 8 s (54 k-points) and 23 s (588 k-points) on 4 vCPUs (AMD EPYC).", "r²SCAN relaxation (9 atoms, 225 k-points, 6 steps): 36 s on 4 vCPUs (AMD EPYC).", "r²SCAN relaxation (9 atoms, 588 k-points, 5 steps): 15 s on 16 vCPUs (AMD EPYC).", "r²SCAN DFPT electron–phonon coupling with its ground state, Boltzmann resistivity and Eliashberg equations (9 atoms, 324 k-points, 12-point q-mesh, 6,144-point fine k- and q-mesh): 20 min on 60 vCPUs (Intel Xeon).", "Together these used 21 vCPU-hours."]}}